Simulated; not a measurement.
{"formula": "CdGa4As4Se", "space_group": "R3m", "property": "point defect", "of": {"defect": "C on As's site", "site": ["As", "3a", 0, 0, 0.8473]}, "method": {"name": "DD-RSH-CAM supercell at one k-point, with the atoms held where r²SCAN left them after a search in PBEsol, and corrected for its size", "program": "VASP 6.6.1, with our DFT code for the band gap and the permittivities, and pydefect 0.10.1 for the correction", "known_error": "Four deep acceptors' levels were 0.4 to 1.2 eV deeper than measured."}, "notes": ["Only the nearest neighbours are listed, so longer bonds may be left out.", "A shallow level's depth isn't the hybrid's own, since the model takes its mass and permittivity from the study in r²SCAN."], "caution": "Some of these results are doubtful; see the notes after them.", "structure": {"cell": {"a": 4.042, "c": 50.452}, "sites": [["Cd", "3a", 0, 0, 0], ["Ga", "3a", 0, 0, 0.1964], ["Ga", "3a", 0, 0, 0.4004], ["Ga", "3a", 0, 0, 0.5941], ["Ga", "3a", 0, 0, 0.7984], ["As", "3a", 0, 0, 0.0513], ["As", "3a", 0, 0, 0.2453], ["As", "3a", 0, 0, 0.4493], ["As", "3a", 0, 0, 0.8473], ["Se", "3a", 0, 0, 0.6422]], "relaxed_in": "r²SCAN", "starting_structure": "a calculated one from the Materials Project"}, "values": {"host_band_gap_eV": 1.29, "stable_charges": [0, -1], "transition_levels": [{"charges": "0/-1", "above_valence_band_eV": 0.04, "below_conduction_band_eV": 1.26, "kind": "shallow acceptor"}]}, "ground_state": {"method": "r²SCAN", "program": "our DFT code", "energy_above_hull_meV_per_atom": 24, "magnetic_order": "none"}, "notes_on_the_results": {"notes": ["Charges from +1 to −1 were calculated, in a supercell of 70 atoms whose images lie 10.7 Å apart. There, at one mean-value k-point, away from Γ, VASP relaxed ten defect structures with PBEsol, and then, with r²SCAN, the best at each charge that the defect held. A relaxation stops, often at its first step in the second functional, once it is predicted to gain under 4 meV more in the first or 8 meV in the second, and that gain is counted. One that runs out of steps may have up to 50 meV left. The size correction (after Kumagai and Oba) uses a static permittivity of 13.3 to 13.4 by axis. Of three sites it is on the one that is lowest at a charge of −1, by 0.12 and 0.42 eV in PBEsol. Its other charges were started only there, and on another site its levels may differ. Of the four sites that As has, only three were calculated.", "VASP then ran DD-RSH-CAM on two of the defect's structures and on the perfect cell, with the atoms held. Those are the states that were stable in r²SCAN or might become so, and the hybrid hasn't tested any other charge. The valence-band top is the perfect cell's highest level, moved by r²SCAN's step from its k-point to the true top, and the gap of 1.3 eV is DD-RSH-CAM's by our DFT code. DD-RSH-CAM's share of exact exchange falls from 100% at short range to 9% at long range, which is the inverse of the crystal's electronic permittivity, and is half way between at 0.4 Å.", "As the Fermi level rises through the gap, the defect's charge goes from 0 to −1. (0/−1) is shallow: no deeper state of its hole was found, and a hydrogen-like model with a calculated band mass of 0.47 free-electron masses binds it by roughly 0.036 eV. No positive state was found to be stable in the gap.", "Counting from the valence-band top, the study from r²SCAN's energies, in HSE06's gap of 1.1 eV, has (0/−1) shallow, about 0.036 eV from the valence-band top by a hydrogen-like model.", "At a charge of −1, it has 4 Ga at 2.06 Å, where As had 4 Ga at 2.47 Å.", "In DD-RSH-CAM some of the charge is in a band at a charge of 0, so that state is left out.", "These further numbers aren't settled. A state at a charge of 0 isn't counted, since some of the charge is in a band. If it is counted, then by DD-RSH-CAM's own states, at 0 and −1, (0/−1) lies 0.16 eV above the valence-band top. The energy of so spread a hole depends on the cell. At its one k-point, the perfect crystal's highest filled level lies 0.19 eV below the valence-band top, and the hole gains up to 0.14 eV by exchange with itself.", "The remaining notes are on the crystal's structure and ground state.", "At its size, the gap in r²SCAN is typically 20 to 40% too narrow, by our tests, and can be under half the real one."]}, "run_times": {"this_property": ["Our DFT code, r²SCAN DFPT permittivity and Born charges with their ground state (10 atoms, 196 k-points, further k-points of its own for the field's response): 8.5 min on 4 vCPUs (Intel Xeon 6975P-C).", "Our DFT code, RPA@r²SCAN dielectric matrix at one q-point with its ground state (10 atoms, 4 k-points, 993 empty bands, 150 eV screening cutoff): 18 s on 16 vCPUs (AMD EPYC).", "Our DFT code, DD-RSH-CAM single point (10 atoms, 100 k-points): 74 min on 16 vCPUs (AMD EPYC).", "Our DFT code, DD-RSH-CAM's screened stand-in single point with band energies (10 atoms, 100 k-points, bands at 1 k-point): 87 min on 16 vCPUs (Intel Xeon).", "Our DFT code, r²SCAN single point (10 atoms, 49 k-points): 10 s on 4 vCPUs (AMD EPYC).", "Our DFT code, HSE06 single point with band energies (10 atoms, 100 k-points, bands at 1 k-point): 60 min on 16 vCPUs (AMD EPYC).", "Our DFT code, r²SCAN single point with band energies (10 atoms, 100 k-points, bands at 4 k-points): 12 s on 4 vCPUs (AMD EPYC).", "Our DFT code, r²SCAN DFPT Γ-point phonons, permittivity and Born charges with their ground state (10 atoms, 196 k-points, further k-points of its own for the field's response): 2.5 min on 16 vCPUs (AMD EPYC).", "pydefect, finite-size charge corrections, 10 runs: 2 to 3 s each on 4 vCPUs (AMD EPYC), summing to 24 s.", "Its runs, timed or not, include those on the perfect crystal, and the semilocal search for the defect's structures."]}}